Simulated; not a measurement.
{"formula": "CuInTeS", "space_group": "R3m", "property": "relaxed structure and formation energy", "method": {"name": "r²SCAN+rVV10", "program": "dft", "known_error": "On compounds with a large volume per atom in our tests, it missed measured formation enthalpies by 0.06 eV per atom and volumes by 1.7% on average. Its competing phases and elements may have used any of our builds. Put on one zero, their energies agreed within 0.13 meV per atom in nine of ten, but about one magnetic run in fifty ended in another state."}, "notes": ["A learned potential took the relaxation's first steps, and DFT finished it. No distortion of lower symmetry was looked for, except any that an order of spins or orbitals brings, so the crystal may be unstable against one.", "The values with spin–orbit coupling rest on a further run, with no atom moved. All the others leave it out.", "The hull is built from a list of measured and predicted phases of these elements, in the same method. Most of those were relaxed by a learned potential and then loosely by DFT, which in a few left the potential's cell as it was.", "In our tests the cohesive energies of 22 transition metals missed by 0.4 eV per atom on average, and a compound carries its elements' errors in proportion.", "The states at the Fermi level are averaged over about 0.1 eV.", "The formation energy is relative to fcc Cu, fcc In, trigonal Te and orthorhombic S₈.", "Our list of phases has no other structure of this formula, so none was compared.", "r²SCAN+rVV10 puts Cu's and Ag's filled d levels too high, so such a compound's gap is typically 0.6 to 1.1 eV too narrow, and can close."], "values": {"formation_energy_eV_per_atom": -0.381, "energy_above_hull_meV_per_atom": 102, "cohesive_energy_eV_per_atom": 3.47, "band_gap_eV": 0.0, "states_at_fermi_level_per_eV_per_atom": 0.22, "unenhanced_sommerfeld_coefficient_mJ_per_K2_per_mol_of_atoms": 0.52, "density_g_per_cm3": 5.49, "volume_Å3_per_atom": 25.54, "magnetic_order": "none", "formation_energy_with_spin_orbit_eV_per_atom": -0.379, "band_gap_with_spin_orbit_eV": 0.0, "states_at_fermi_level_with_spin_orbit_per_eV_per_atom": 0.19, "dimensions_of_bonding": 3, "is_polar": true, "nearest_neighbours_Å": {"Cu–S": 2.3, "Cu–Te": 2.52, "In–S": 2.61}, "neighbours": {"Cu": "1 S at 2.30 Å and 3 Te at 2.52 Å [CuSTe₃ tetrahedron, angles 106 to 113°]", "In": "3 S at 2.61 Å and 1 Te at 2.74 Å [InS₃Te tetrahedron]", "Te": "3 Cu at 2.52 Å and 1 In at 2.74 Å", "S": "1 Cu at 2.30 Å and 3 In at 2.61 Å"}, "lowest_mixture_of_other_formulas": [{"formula": "CuInS2", "space_group": "I-42d", "share_of_atoms": 0.5, "formation_energy_eV_per_atom": -0.633, "structure_is_from": "the Materials Project"}, {"formula": "CuInTe2", "space_group": "I-42d", "share_of_atoms": 0.5, "formation_energy_eV_per_atom": -0.333, "structure_is_from": "the Materials Project"}], "energy_above_that_mixture_meV_per_atom": 102}, "structure": {"cell": {"a": 4.188, "c": 20.178}, "sites": [["Cu", "3a", 0, 0, 0], ["In", "3a", 0, 0, 0.4963], ["Te", "3a", 0, 0, 0.6319], ["S", "3a", 0, 0, 0.114]], "relaxed_in": "r²SCAN+rVV10", "before_relaxation": {"source": "a calculated one from the Alexandria database", "space_group": "R3m", "cell": {"a": 4.25, "c": 20.552}, "sites": [["Cu", "3a", 0, 0, 0], ["In", "3a", 0, 0, 0.4959], ["Te", "3a", 0, 0, 0.6319], ["S", "3a", 0, 0, 0.1134]]}}, "notes_on_the_results": {"notes": ["Through its 3 Te and 1 S, Cu shares corners with 6 Cu (Cu–Te–Cu 113°) and 6 In. Through its 1 Te and 3 S, In shares corners with 6 Cu and 6 In (In–S–In 107°).", "No lower state came from starting with parallel spins.", "It has no gap, as the valence and conduction bands overlap, by at least 0.49 eV.", "With spin–orbit coupling it has no gap, as the valence and conduction bands overlap by at least 0.27 eV. Without it there is none, as they overlap by at least 0.49 eV. The two overlaps come from different k-points, so a change in them needn't all be the coupling's."]}, "run_times": {"relaxation_and_ground_state": ["The learned potential PET-MAD, first guess at the structure, which DFT may not use (4 atoms): 11 s on 4 vCPUs (AMD EPYC).", "r²SCAN+rVV10 single point, 4 runs (4 atoms): from 10 s (108 k-points, spin-polarised) to 15 s (338 k-points, spin-polarised, light settings) on 4 vCPUs (AMD EPYC), summing to 49 s.", "r²SCAN+rVV10 relaxation (4 atoms, 392 k-points, 5 steps): 19 s on 4 vCPUs (AMD EPYC).", "r²SCAN+rVV10 relaxation (4 atoms, 2,048 k-points, 4 steps): 17 s on 16 vCPUs (AMD EPYC).", "r²SCAN+rVV10 single point with band energies, 3 runs (4 atoms, 500 k-points): from 12 s (bands at 24 k-points) to 20 s (bands at 213 k-points) on 4 vCPUs (AMD EPYC), summing to 45 s.", "r²SCAN+rVV10 single point with band energies (4 atoms, 500 k-points, bands at 740 k-points): 16 s on 16 vCPUs (AMD EPYC).", "r²SCAN+rVV10 single point with density of states (4 atoms, 1,372 k-points): 26 s on 4 vCPUs (AMD EPYC).", "r²SCAN+rVV10+SOC single point with density of states (4 atoms, 1,372 k-points): 22 s on 16 vCPUs (AMD EPYC).", "r²SCAN+rVV10+SOC single point with band energies (4 atoms, 1,372 k-points, bands at 9 k-points): 20 s on 16 vCPUs (AMD EPYC).", "Together these used 30 vCPU-minutes."]}}